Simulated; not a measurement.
{"material": "amorphous Ta₃₉Ti₂₉B₂₄Nb₈", "nominal_atomic_percent": {"B": 24.0, "Nb": 8.0, "Ta": 39.0, "Ti": 29.0}, "how_its_cells_were_made": "The learned potential PET-MAD-S 1.6 cooled 6 melts of about 100 atoms (starting temperature 4400 to 4500 K) at 120 K/ps, with its pressure corrected to DFT's, to 45% of their starting temperature, and then to 300 K in a few ps. VASP, in r²SCAN at one k-point, without spin, then relaxed each glass's atoms and volume at 0 K. So fast a quench leaves more disorder than a real glass has, and the composition may really crystallise or unmix.", "cell": "Number 3 of 6. One cell's values scatter about the glass's.", "atoms_in_the_cell": {"B": 24, "Nb": 8, "Ta": 38, "Ti": 29}, "structure": {"method": "A learned potential's quench, relaxed in r²SCAN by VASP.", "cubic_cell_side_angstrom": 11.419, "positions_angstrom": {"B": [[2.68, 7.04, 5.25], [6.4, 9.65, 1.07], [9.44, 0.58, 0.99], [10.88, 5.72, 5.38], [3.6, 11.28, 6.0], [9.2, 3.04, 8.57], [4.76, 3.44, 9.94], [3.5, 4.51, 10.72], [0.91, 11.3, 1.19], [10.39, 6.24, 9.55], [2.68, 7.25, 8.81], [10.8, 8.45, 2.05], [7.18, 10.35, 4.78], [6.28, 0.13, 3.87], [4.45, 7.25, 9.31], [5.33, 10.34, 11.06], [6.54, 4.53, 4.52], [3.49, 5.59, 6.11], [3.58, 1.61, 6.12], [10.92, 0.96, 4.57], [3.98, 5.15, 0.95], [2.49, 2.59, 4.8], [1.19, 9.84, 4.79], [4.17, 9.99, 7.03]], "Nb": [[8.27, 6.19, 11.22], [6.18, 4.57, 2.14], [5.94, 10.05, 8.56], [8.24, 5.26, 8.56], [8.64, 0.67, 5.02], [5.77, 0.34, 6.13], [5.12, 2.65, 7.81], [11.37, 1.81, 0.48]], "Ta": [[5.49, 0.28, 1.55], [3.85, 5.15, 8.45], [10.59, 4.58, 7.46], [4.62, 3.58, 5.29], [6.73, 2.31, 3.53], [1.38, 9.06, 0.75], [5.28, 1.04, 10.09], [0.03, 3.14, 5.19], [2.18, 3.32, 7.06], [11.14, 6.69, 0.45], [5.62, 5.44, 10.57], [5.49, 7.02, 1.56], [8.95, 4.36, 4.51], [5.77, 9.29, 3.3], [3.02, 6.86, 11.12], [4.66, 6.44, 4.28], [7.34, 6.61, 3.64], [1.32, 1.76, 2.86], [3.43, 9.3, 4.9], [2.67, 2.55, 9.83], [8.23, 9.85, 6.98], [8.02, 11.03, 2.41], [0.63, 8.17, 9.63], [4.57, 2.86, 0.74], [9.73, 2.06, 2.88], [1.71, 9.2, 7.13], [8.67, 6.8, 5.98], [10.07, 6.6, 3.19], [6.08, 8.21, 10.71], [10.29, 10.44, 8.69], [10.89, 10.68, 2.95], [7.22, 3.2, 9.93], [10.33, 10.03, 0.11], [10.57, 7.61, 7.46], [1.25, 5.18, 9.53], [7.68, 10.87, 10.91], [1.52, 0.53, 5.49], [4.0, 0.98, 3.87]], "Ti": [[8.98, 4.57, 1.69], [10.7, 10.18, 5.81], [1.1, 11.13, 10.04], [1.79, 4.2, 0.7], [0.04, 4.33, 2.61], [10.19, 1.48, 6.93], [7.73, 0.99, 8.18], [8.96, 8.26, 9.67], [6.23, 8.53, 5.83], [6.07, 5.63, 6.47], [3.42, 9.42, 9.64], [6.63, 7.37, 8.24], [3.15, 0.47, 8.12], [2.48, 6.84, 2.49], [8.84, 8.94, 4.16], [4.03, 9.19, 1.17], [4.06, 7.67, 7.05], [2.98, 0.47, 0.42], [8.38, 8.36, 1.44], [1.48, 6.25, 6.99], [10.18, 4.13, 10.5], [1.84, 5.05, 4.57], [0.23, 2.25, 8.82], [0.55, 7.8, 4.63], [7.69, 3.12, 6.52], [2.27, 10.48, 2.83], [7.63, 2.06, 0.88], [3.45, 3.87, 2.92], [9.51, 1.38, 10.18]]}}, "density": {"method": "The volume that VASP's r²SCAN gave after the learned potential's quench.", "known_error": "Against 31 measured amorphous metals it was 3% high on average, and its root-mean-square error in a change was 9%.", "g_per_cm3": 10.3}, "resistivity": {"method": "Calculated by the Kubo–Greenwood formula, in r²SCAN without spin, by our plane-wave PAW DFT code, at 500 eV on a shifted 3×3×3 mesh. The formula's delta function is broadened to a half-width of 0.1 eV at 1/e of its height. The conductivity is averaged over the axes. The structure is VASP's relaxed one, with no thermal motion, so the temperature enters only by the Fermi function. Spin–orbit coupling, localisation beyond the cell, and a real sample's impurities, voids and surfaces are left out.", "known_error": "It narrowly missed our bar on 93 measured amorphous metals with under 40% of Mn, Fe and Co. It was about 10% low on average, and the root-mean-square error of the logarithm was 26% (32% among films), against 53% for one constant. By a split made afterwards, the 71 that are based on transition metals give 21% against 28%, with 83% of clearly different pairs in the right order, where our bar is 85%. All ten that measure over 300 µΩ cm came out at 0.4 to 0.7 of that. Only one of the 93 held nitrogen, and none was a boride or phosphide of an early transition metal.", "at_300_k_microohm_cm": 167.0, "at_other_broadenings_microohm_cm": {"0.05 eV": 168.0, "0.2 eV": 170.0, "0.4 eV": 164.0}, "notes_on_the_results": {"cautions": ["Among the checked alloys that were calculated at 100 to 200 µΩ cm, one constant did as well as this method (22%), so a small difference from another such alloy may not be real."]}}, "density_of_states": {"method": "Our sums over the same levels, in r²SCAN without spin, by our plane-wave PAW DFT code, each broadened by exp(−x²/s²) with s = 0.15 eV, and counting both spins.", "known_error": "It wasn't checked against measurements. A measured Sommerfeld coefficient is larger than the bare one, by the electrons' coupling to vibrations and spins.", "at_the_fermi_level_per_ev_and_atom": 0.75}, "run_times": ["r²SCAN ground state and Kubo–Greenwood sums in our DFT code (99 atoms): 245 s on 16 vCPUs (AMD EPYC)."]}